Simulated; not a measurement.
{"formula": "La3MoO7", "space_group": "Cmcm", "property": "orbital make-up of the electronic states", "method": {"name": "r²SCAN+U (U = 2.7 eV on Mo), with Löwdin's projections of the states", "program": "our DFT code", "known_error": "In our tests on eleven compounds of Cr to Ni, VASP's U, which acts on other orbitals than our DFT code's, gave the d states 1 to 9 points more of the valence edge, in one made the lowest empty state another band's, and moved the d states' centre up by up to 0.4 eV and the anion's p down by up to 0.6 in the five where those were compared, while another choice of orbitals often changes a share by 10 to 60% of itself."}, "notes": ["Our DFT code projects the states on free atoms' orbitals, made orthogonal by Löwdin's method, and our own script averages over energy, so counts and shares are approximate.", "A shell's centre is the mean energy of the middle 80% of its filled states, over all its element's atoms, and its marks are the means around their 10% and 90% points. Its count includes its share of the bonds, so a formally empty shell has one too.", "What a shell has below the lowest energy that is counted, as in the 2s bands of N, O and F, is left out, so its count can be short.", "Energies are from the valence-band top, and states are counted down to −12 eV. A shell may have gaps between its marks, so its centre is a mean and needn't be a level. Weight in a distant band can pull a mark far out, and the centre too.", "The U lowers the filled states of the shell that it acts on and raises the empty ones, so these figures depend on its size.", "The shares of the highest filled and the lowest empty state are means over any states that are degenerate with them. Those within 0.3 eV can differ, since a flatter band nearby can outweigh that state.", "The rest of the states lies in shells that aren't named, such as most elements' outer s, or in no orbital, as between the atoms. Most metals' empty p shells aren't projected on, so their neighbours' counts and shares take in part of that weight.", "The d shell of La is wide enough to take in part of the neighbours' states, so its weight in the filled states can be too high.", "The f shell of La is empty in the free atom, so its count is mixed in from other states, and its weight in the filled states depends much on the projection.", "The remaining notes are on the crystal's structure and ground state.", "The gap in r²SCAN+U may be too narrow, but a U on Mo or W can also open a gap in a crystal that is really a metal.", "r²SCAN+U can choose the wrong magnetic order, or give one to a crystal that really has none.", "A U can give moments to a compound with one d electron that really has none, as it does the metal SrVO₃, and VO₂, whose ions really pair."], "caution": "The crystal's structure or ground state is in some doubt; see the notes after the results.", "structure": {"cell": {"a": 7.719, "b": 10.992, "c": 7.814}, "sites": [["La", "4a", 0, 0, 0], ["La", "8g", 0.2332, 0.2674, 0.25], ["Mo", "4b", 0, 0.5, 0], ["O", "4c", 0, 0.133, 0.25], ["O", "4c", 0, 0.4411, 0.25], ["O", "4c", 0, 0.871, 0.25], ["O", "16h", 0.189, 0.3812, 0.527]], "relaxed_in": "r²SCAN+U (U = 2.7 eV on Mo)", "starting_structure": "a calculated one from the Alexandria database"}, "values": {"filled_shells": {"La 5d": {"electrons_per_atom": 1.1, "centre_eV": -3.51, "lower_mark_eV": -5.0, "upper_mark_eV": -2.2}, "La 4f": {"electrons_per_atom": 0.2, "centre_eV": -2.47, "lower_mark_eV": -4.0, "upper_mark_eV": -1.7}, "Mo 4d": {"electrons_per_atom": 3.4, "centre_eV": -4.56, "lower_mark_eV": -5.9, "upper_mark_eV": -0.8}, "O 2p": {"electrons_per_atom": 4.8, "centre_eV": -3.09, "lower_mark_eV": -5.0, "upper_mark_eV": -1.8}}, "shares_within_0.3_eV_of_the_valence_band_top_percent": {"O 2p": 46, "Mo 4d": 45, "La 5d": 3, "La 4f": 1, "the rest": 4}, "shares_within_0.3_eV_of_the_conduction_band_bottom_percent": {"Mo 4d": 70, "O 2p": 22, "La 5d": 4, "La 4f": 2, "the rest": 2}, "shares_of_the_highest_filled_state_percent": {"O 2p": 51, "Mo 4d": 42, "La 4f": 2, "La 5d": 1, "the rest": 4}, "shares_of_the_lowest_empty_state_percent": {"Mo 4d": 75, "O 2p": 16, "La 5d": 7, "La 4f": 1, "the rest": 1}}, "ground_state": {"method": "r²SCAN+U", "program": "our DFT code", "energy_above_hull_meV_per_atom": 19, "magnetic_order": "antiferromagnetic"}, "notes_on_the_results": {"notes": ["The remaining notes are on the crystal's structure and ground state.", "The crystal lies 19 meV per atom above another structure of this formula, one from the Materials Project in space group P2_12_12_1.", "The electrons with a U may settle in several states, and this is the lowest that a search found in this cell."]}, "run_times": {"this_property": ["Our DFT code, r²SCAN+U single point with density of states (44 atoms, 48 k-points, 245-point k-mesh for the density of states, spin-polarised): 4.9 min on 16 vCPUs (AMD EPYC)."]}}